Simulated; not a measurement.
{"fragment": "OH", "formula": "HO", "face": "IrSi(011)", "about": "Part of a network of reactions for the thermal atomic layer deposition of IrSi on itself. The slab was cut from the crystal at rev-vdW-DF2's lattice (a = 5.556, b = 3.295, c = 6.265 Å), and is 7.4 Å thick, with its lowest 50% of atoms held and Si outermost. In rev-vdW-DF2 it had the lowest surface energy, by only 1 to 3%, of 38 endings of 9 low-index faces that aren't polar, each in its smallest cell, at chemical potentials midway between those of the film's equilibria with its two neighbouring solids. In rev-vdW-DF2's tests of this slab with Cl, CO and an adatom, a finer k-mesh than the energies' moved an energy of adsorption by up to 0.03 eV (1.6%), and more held layers by 0.07 eV (4.1%), where the percentages are of those energies' mean size.", "method": "Plane-wave PAW DFT. rev-vdW-DF2 made the structures and vibrations, from starts that learned potentials proposed, and r²SCAN+rVV10, optB88-vdW and RPBE are single points on those structures. optB88-vdW is close kin to rev-vdW-DF2, so their agreement shows little, and RPBE has no dispersion, so it binds large fragments too weakly. A star marks what is adsorbed. Each fragment is alone in its cell on a clean face, where a film that grows is crowded and rough. Energies are electronic, with no zero-point energy unless they say so. The slab is Ir48Si48, with its lowest 48 atoms held, in a cell of 1.57 nm² by 22.5 Å, with a dipole correction. Its k-mesh is 2×2 shifted for structures and 2×2 shifted for energies, which are extrapolated from a Gaussian smearing of 0.2 eV. Each energy had a search for lower electronic states. rev-vdW-DF2's also tested for a magnet, and the other methods have spin only where it found one. Free molecules and solids were relaxed in rev-vdW-DF2 too, in cells and meshes of their own, and each method has one cutoff for them and the slab. Atoms count as bonded within 1.22 times the sum of their covalent radii plus 0.1 Å, and hollows of different stacking aren't told apart. Wavenumbers are with the slab held still, so by the reduced mass the stretch of a bond to one of its atoms is too low, by up to about half where that atom is much the lighter.", "search": "The learned potential PET-MAD relaxed 32 starts, which were made by docking it at random sites. It then tried 16 changes to the lowest. Another learned potential relaxed 48 more starts. DFT relaxed 3 of the proposed structures.", "known_errors": ["Against 9 binding energies of H, O and small molecules on Ru, Rh and Ir, derived from measurements, the mean absolute error was 0.33 eV (29% of the mean size) in rev-vdW-DF2, 0.49 (43%) in r²SCAN+rVV10, 0.33 (29%) in optB88-vdW and 0.29 (25%) in RPBE. In rev-vdW-DF2, all of them were too strong. RPBE's error is mostly that of NH₃ and two alkanes, which it binds too weakly or not at all. In rev-vdW-DF2, 7 differences between them of over 0.2 eV (0.61 on average) were 25% off, and 100% had the right sign. So rev-vdW-DF2 missed our pass mark (0.2 eV and 25%, with differences under 50% off and 85% right in sign). Trends between faces are barely tested. No measured case had a halogen, a precursor or a large ligand, or was on Mo or a compound.", "A random 75 early fragments were searched again, about three times as hard and from another seed. In rev-vdW-DF2 that found a state over 0.1 eV lower (3% of a mean formation energy) in 6 of them, by at most 0.8 eV. The larger ones among them had had about 50 to 65 starts on PET-MAD, where later ones have 112."], "formation_energy_eV": {"reaction": "H2O(g) → OH* + 0.5 H2(g)", "rev-vdW-DF2": -1.25, "r²SCAN+rVV10": -1.43, "optB88-vdW": -1.3, "RPBE": -0.97, "range": "0.46 eV, 37% of their mean size (0.18 eV without RPBE)", "signs": "agree"}, "in_rev-vdW-DF2": {"bonded": "O to 1 Si", "bonds_to_the_slab_Å": {"O1–Si(s)": [1.66]}, "own_bonds_Å": {"O1–H2": 0.97}, "bader_charge_e": -0.8, "bader_charges_e": {"O1": -1.36, "H2": 0.57}, "work_function_eV": {"clean": 4.95, "with_it": 4.95}, "largest_move_of_a_slab_atom_Å": 0.21, "structure_Å": "O1 0.00 0.00 1.86; H2 -0.26 -0.81 2.33; Si(s) -0.21 -0.03 0.21"}, "run_times": ["a search for a fragment's poses with the learned potential PET-MAD (98 atoms): 213 s on 16 vCPUs (Intel Xeon).", "relaxations with a learned potential, and not DFT (98 atoms): 9 s on one shared H100.", "rev-vdW-DF2 relaxation of a slab, 4 runs (96 to 98 atoms): 55 to 240 s each on 16 vCPUs (AMD EPYC, Intel Xeon).", "rev-vdW-DF2 single point on a slab, with a search for lower electronic states, 3 runs (96 to 98 atoms): 24 to 241 s each on 16 vCPUs (AMD EPYC).", "r²SCAN+rVV10 single point on a slab, with a search for lower electronic states, 2 runs (96 to 98 atoms): 126 to 181 s each on 16 vCPUs (AMD EPYC).", "optB88-vdW single point on a slab, with a search for lower electronic states, 2 runs (96 to 98 atoms): 24 to 71 s each on 16 vCPUs (AMD EPYC, Intel Xeon).", "RPBE single point on a slab, with a search for lower electronic states, 2 runs (96 to 98 atoms): 22 to 28 s each on 16 vCPUs (AMD EPYC).", "rev-vdW-DF2 force constants of an adsorbate by finite differences in the DFT code (98 atoms): 284 s on 16 vCPUs (Intel Xeon)."]}